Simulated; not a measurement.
{"formula": "Cd4BeSe5", "space_group": "I-4", "property": "surface energy and band edges", "of": {"face": "(1 0 1)", "terminations": ["Se, with Be at 0.18 Å beneath it as cut", "Cd, with Se at 0.20 Å beneath it as cut"]}, "method": {"name": "r²SCAN+rVV10 on a slab", "program": "dft"}, "notes": ["The cut breaks 7.8 Cd–Se (2.63 to 2.65 Å) and 2.0 Be–Se (2.25 Å) bonds per nm², for the two new faces together.", "The slab's two sides differ, so its energy and stress are their means, and any pair of numbers is in the order of the terminations.", "The slab is bare and stoichiometric. A learned potential (PET-OMat) chose its cut.", "The remaining notes are on the crystal's structure and ground state.", "The gap in r²SCAN+rVV10 is typically 20 to 30% too narrow, by our tests."], "caution": "Some of these results are doubtful; see the notes after them.", "structure": {"cell": {"a": 9.291, "c": 5.929}, "sites": [["Cd", "8g", 0.1036, 0.2903, 0.4995], ["Be", "2a", 0, 0, 0], ["Se", "2c", 0, 0.5, 0.25], ["Se", "8g", 0.085, 0.8198, 0.7844]], "relaxed_in": "r²SCAN+rVV10", "starting_structure": "a calculated one, made by putting other elements into a structure from the Materials Project or the Crystallography Open Database and relaxing it with the learned potential PET-OMat", "slab": {"atoms": 50, "thickness_A": 25.0, "surface_cell": {"a": 7.21, "b": 7.21, "gamma": 80.3}}}, "values": {"mean_surface_energy_J_per_m2": null, "ionisation_energy_eV": null, "electron_affinity_eV": null}, "ground_state": {"method": "r²SCAN+rVV10", "program": "dft", "energy_above_hull_meV_per_atom": 15, "magnetic_order": "none"}, "notes_on_the_results": {"notes": ["As cut, the slab has an electric field inside, from a polar cut or from charge that passes between its sides, and it wasn't relaxed. Another termination of this face needn't have one. Such a field tilts a slab's levels, and makes its energy depend on its thickness. So its figures are unreliable, and none is given as a value."], "on_the_method": {"known_error": "None applies, since it gives no value."}}, "run_times": {"this_property": ["The learned potential PET-OMat, first guess at the structure, which DFT may not use (10 atoms): 8 s on 4 vCPUs (Intel Xeon).", "The learned potential PET-OMat, screening and relaxations of candidate slabs, 4 runs (at most 128 atoms): from 49 s (1 face) to 5.5 min (15 faces) on 16 vCPUs (AMD EPYC), summing to 9.0 min.", "r²SCAN+rVV10 relaxation in a fixed cell, 2 runs (50 atoms, 3 k-points, cell with vacuum, 4 steps): 5 s each on one H100 GPU.", "r²SCAN+rVV10 relaxation in a fixed cell, 4 runs (cell with vacuum): from 39 s (60 atoms, 6 k-points, 6 steps) to 3.0 min (40 atoms, 6 k-points, 22 steps) on 16 vCPUs, summing to 5.6 min.", "r²SCAN+rVV10 single point, 6 runs: from 15 s (10 atoms, 45 k-points) to 3.0 min (50 atoms, 4 k-points, cell with vacuum) on 4 vCPUs, summing to 6.0 min.", "r²SCAN+rVV10 single point, 13 runs: from 9 s (50 atoms, 2 k-points, cell with vacuum) to 2.0 min (50 atoms, 64 k-points, cell with vacuum) on 16 vCPUs, summing to 11 min.", "r²SCAN+rVV10 single point with band energies, 3 runs (cell with vacuum): from 3.1 min (80 atoms, 4 k-points, bands at 13 k-points) to 3.8 min (80 atoms, 6 k-points, bands at 17 k-points) on 16 vCPUs (Intel Xeon), summing to 10 min.", "r²SCAN+rVV10 single point with band energies, 2 runs (10 atoms, bands at 1 k-point): 13 s (45 k-points) and 19 s (81 k-points) on 4 vCPUs (Intel Xeon).", "HSE06 single point, 4 runs: from 21 s (10 atoms, 81 k-points) to 3.8 min (50 atoms, 2 k-points, cell with vacuum) on 16 vCPUs, summing to 6.9 min.", "Together these used 12 vCPU-hours and 10 s of an H100.", "These runs were for 5 cuts of its faces together."]}}